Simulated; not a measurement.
{"formula": "Cs2PdCrS4", "space_group": "Fddd", "property": "spin–orbit splittings at the band edges", "method": {"name": "r²SCAN with spin–orbit coupling", "program": "dft", "known_error": "In our tests on 11 semiconductors with no atom heavier than tellurium, r²SCAN's split-off energies were typically 5% under the measured ones (in Carrier and Wei, arXiv:cond-mat/0403409), while its gaps are usually too narrow, and its spin splittings have had only one test against measurement (Sakano et al., arXiv:1205.3005)."}, "notes": ["The bands, and so the gap, were made self-consistent with spin–orbit coupling, with no atom moved.", "The crystal has an inversion, which with time reversal keeps every level twofold, so no band's spins are split.", "Coordinates of k are in the reciprocal axes of the conventional cell."], "caution": "The crystal's structure or ground state is in some doubt; see the notes after the results.", "values": {"r²SCAN_gap_without_the_coupling_eV": 0.41, "r²SCAN_gap_with_the_coupling_eV": 0.41, "valence_top_at": "near k = (0.53, 0.02, 0.01)", "conduction_bottom_at": "Γ", "valence_spin_splitting_meV": 0, "valence_spin_splitting_coefficient_α_eV_Å": 0, "conduction_spin_splitting_meV": 0, "conduction_spin_splitting_coefficient_α_eV_Å": 0}, "structure": {"origin_choice": 2, "cell": {"a": 5.453, "b": 14.008, "c": 23.411}, "sites": [["Cs", "16g", 0.125, 0.125, 0.3024], ["Pd", "8a", 0.125, 0.125, 0.125], ["Cr", "8b", 0.125, 0.125, 0.625], ["S", "32h", 0.0888, 0.2842, 0.8218]], "relaxed_in": "r²SCAN+rVV10", "starting_structure": "a calculated one from the Alexandria database"}, "ground_state": {"method": "r²SCAN+rVV10", "program": "dft", "energy_above_hull_meV_per_atom": 111, "magnetic_order": "none"}, "notes_on_the_results": {"notes": ["Without the coupling, neither edge is a threefold level that lies clear of the other bands, so no split-off energy is given.", "The remaining notes are on the crystal's structure and ground state.", "In r²SCAN+rVV10, a gap as narrow as this crystal's is often half the real one, or less."]}, "run_times": {"this_property": ["r²SCAN single point (16 atoms, 20 k-points): 9 s on 4 vCPUs (Intel Xeon).", "r²SCAN single point (16 atoms, 160 k-points): 7 s on 16 vCPUs (AMD EPYC).", "r²SCAN single point with band energies, 3 runs (16 atoms, 81 k-points): from 10 s (bands at 74 k-points) to 21 s (bands at 32 k-points) on 16 vCPUs, summing to 44 s.", "r²SCAN+SOC single point with band energies (16 atoms, 40 k-points, with a search for the band edges over many further k-points): 34 s on 16 vCPUs (Intel Xeon).", "Together these used 23 vCPU-minutes."]}}